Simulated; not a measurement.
{"formula": "Sc4ZnC2Sb", "space_group": "P-6m2", "property": "optical response and colour of a metal", "method": {"name": "r²SCAN", "program": "dft", "known_error": "In our tests on 21 metals, its reflectance near 633 nm missed the measured one by 4 percentage points in the median, but by 19 to 28 in copper, TiN and AuAl₂, and in an earlier test by 38 in VN."}, "notes": ["The spectrum is that of independent particles, without local fields or spin–orbit coupling. The free electrons' damping isn't calculated, but taken as 0.1 eV. The transitions between bands are smeared by 0.1 eV, and their lifetimes, which would smooth peaks and dips, are left out.", "A reflectance is a flat surface's at normal incidence, and the colour is that of its mirror reflection in daylight. They and ε are means over polarisations. The film is free-standing and has that mean ε, and the sunlight is AM1.5G. The sphere is far smaller than the wavelength, and a value for a range is a mean over photon energy.", "These are the figures of the magnetic order that is given, and can change much with that order. The plasma energy and colour can be far off if the moments are false.", "The lowest plasmon is taken as the first energy at which ε₁ rises through zero with an ε₂ under 2, or under 5 if that zero is sharp. The strongest peak of energy loss can lie far higher. Over 8 eV ε₁ often grazes zero, so the plasmon can be many eV wide, and another zero could have counted. Its energy hasn't been tested against measurement.", "The remaining notes are on the crystal's structure and ground state.", "r²SCAN can give a metal moments that are too large, or that the real one lacks, and can choose the wrong order."], "caution": "The crystal's structure or ground state is in some doubt; see the notes after the results.", "structure": {"cell": {"a": 3.384, "c": 14.125}, "sites": [["Sc", "2g", 0, 0, 0.3312], ["Sc", "2h", "1/3", "2/3", 0.1605], ["Zn", "1a", 0, 0, 0], ["C", "2i", "2/3", "1/3", 0.2474], ["Sb", "1d", "1/3", "2/3", 0.5]], "relaxed_in": "r²SCAN", "starting_structure": "a calculated one from the Open Quantum Materials Database"}, "values": {"unscreened_plasma_energy_of_free_electrons_eV": 3.76, "least_unscreened_plasma_energy_over_polarisations_eV": 0.8, "polarisation_of_plasmon_and_onset": "across c", "lowest_plasmon_eV": 13.32, "interband_onset_eV": null, "reflectance_percent": {"450 nm": 46, "550 nm": 49, "633 nm": 49, "650 nm": 49}, "permittivity_at_633_nm": {"ε1": 1.7, "ε2": 12}, "interband_ε2": {"0.5 eV": 28, "0.75 eV": 48, "1 eV": 31, "1.25 eV": 19, "1.5 eV": 13, "2 eV": 12, "3 eV": 9.3, "5 eV": 6.2}, "colour_CIELAB": {"L*": 75, "a*": -1, "b*": 2, "C*": 2}, "sunlight_absorbed_by_an_opaque_piece_percent": 46, "daylight_through_a_10_nm_film_percent": 34, "width_of_hyperbolic_range_eV": 0.0, "absorption_of_a_small_sphere_in_water_um2_per_um3": {"400 to 700 nm": 20, "700 to 1350 nm": 6.4}, "mean_interband_ε2_from_800_to_2500_nm": 28}, "ground_state": {"method": "r²SCAN", "program": "dft", "energy_above_hull_meV_per_atom": 99, "magnetic_order": "ferromagnetic", "kind_of_order_is_decided_in_this_method": false}, "notes_on_the_results": {"notes": ["The free electrons' plasma energy is 3.76 eV (4.6 across c and 0.8 along c). The plasmon is given for light polarised across c, where the crystal conducts best. That polarisation's ε₁ first rises through zero at 0.67 eV, but with an ε₂ of 57 that is too damped to count as a plasmon. The lowest zero that is sharp, or has little loss, is the plasmon at 13.32 eV.", "Up to 8 eV, the mean ε₂ of the transitions between bands has local peaks of 50 at 0.8 eV and 10 at 4.4 eV. For light polarised across c, the ε₂ of the transitions between bands is already over 1 at 0.3 eV, the lowest energy that is looked at, so no onset is given. A clear window, in which it stays under 1 just above the plasmon, is looked for only where the plasmon lies under 5 eV.", "At 633 nm, by axis, ε is −3.9 + 13i across c and 13 + 9.9i along c. Depending on the polarisation, it reflects 54% across c and 39% along c, a contrast of 15 points.", "The absorption of a small sphere of it in water has no strong, clear peak between 0.5 and 5 eV, but rises to 69 μm² per μm³ by 5 eV. The sphere's plasmon needs ε₁ near −3.5 and a small ε₂.", "From 0.71 eV to 3.09 eV, ε₁ is negative for one polarisation and positive for another, and that is the widest of several such stretches. But to count as hyperbolic it has to be larger in size than ε₂ in both, and no such range is 0.05 eV wide. Within that stretch it comes nearest at 1.02 eV, where ε is −29 + 36i across c and 16 + 19i along c.", "The remaining notes are on the crystal's structure and ground state.", "The magnetic order is undecided, since the lowest states are too close to rank with confidence."]}, "run_times": {"this_property": ["r²SCAN single point with independent-particle optics (8 atoms, 900 k-points, 104 bands, k·p interpolation between the k-points, spin-polarised): 5.0 min on 4 vCPUs (Intel Xeon)."]}}